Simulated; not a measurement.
{"formula": "TaNiIrAl", "space_group": "F-43m", "property": "relaxed structure and formation energy", "method": {"name": "r²SCAN", "program": "dft", "known_error": "On magnetic metals in our tests, it missed measured formation enthalpies by 0.08 eV per atom and volumes by 2% on average. Its competing phases and elements may have used any of our builds. Put on one zero, their energies agreed within 0.13 meV per atom in nine of ten, but about one magnetic run in fifty ended in another state."}, "notes": ["A learned potential took the relaxation's first steps, and DFT finished it. No distortion of lower symmetry was looked for, except any that an order of spins or orbitals brings, so the crystal may be unstable against one.", "The values with spin–orbit coupling rest on a further run, with no atom moved and the spins started along c. All the others leave it out.", "The hull is built from a list of measured and predicted phases of these elements, in the same method. Most of those were relaxed by a learned potential and then loosely by DFT, which in a few left the potential's cell as it was.", "In our tests the cohesive energies of 22 transition metals missed by 0.4 eV per atom on average, and a compound carries its elements' errors in proportion.", "The states at the Fermi level are averaged over about 0.1 eV.", "The formation energy is relative to bcc Ta, ferromagnetic fcc Ni, fcc Ir and fcc Al.", "Our list of phases has no other structure of this formula, so none was compared.", "r²SCAN can give a metal moments that are too large, or that the real one lacks, and can choose the wrong order."], "values": {"formation_energy_eV_per_atom": -0.625, "energy_above_hull_meV_per_atom": 82, "cohesive_energy_eV_per_atom": 6.46, "band_gap_eV": 0.0, "states_at_fermi_level_per_eV_per_atom": 0.62, "unenhanced_sommerfeld_coefficient_mJ_per_K2_per_mol_of_atoms": 1.45, "density_g_per_cm3": 13.33, "volume_Å3_per_atom": 14.29, "magnetic_order": "ferromagnetic", "kind_of_order_is_decided_in_this_method": true, "net_moment_μB_per_formula_unit": 0.91, "formation_energy_with_spin_orbit_eV_per_atom": -0.628, "band_gap_with_spin_orbit_eV": 0.0, "states_at_fermi_level_with_spin_orbit_per_eV_per_atom": 0.62, "dimensions_of_bonding": 3, "is_polar": false, "nearest_neighbours_Å": {"Ni–Al": 2.65, "Ta–Ir": 2.65, "Ta–Ni": 2.65}, "neighbours": {"Ta": "4 Ni at 2.65 Å, 4 Ir at 2.65 Å and 6 Al at 3.06 Å", "Ni": "4 Ta at 2.65 Å, 4 Al at 2.65 Å and 6 Ir at 3.06 Å", "Ir": "4 Ta at 2.65 Å, 4 Al at 2.65 Å and 6 Ni at 3.06 Å", "Al": "4 Ni at 2.65 Å, 4 Ir at 2.65 Å and 6 Ta at 3.06 Å"}, "lowest_mixture_of_other_formulas": [{"formula": "TaIr3Al2", "space_group": "P4/mmm", "share_of_atoms": 0.409, "formation_energy_eV_per_atom": -0.958, "structure_is_from": "Alexandria"}, {"formula": "NiAl", "space_group": "Pm-3m", "share_of_atoms": 0.227, "formation_energy_eV_per_atom": -0.676, "structure_is_from": "the Materials Project"}, {"formula": "Ta3Ir", "space_group": "Pm-3n", "share_of_atoms": 0.182, "formation_energy_eV_per_atom": -0.542, "structure_is_by_analogy": true}, {"formula": "TaNi3", "space_group": "I4/mmm", "share_of_atoms": 0.182, "formation_energy_eV_per_atom": -0.341, "structure_is_from": "the Materials Project"}], "energy_above_that_mixture_meV_per_atom": 82}, "structure": {"cell": {"a": 6.114}, "sites": [["Ta", "4a", 0, 0, 0], ["Ni", "4c", 0.25, 0.25, 0.25], ["Ir", "4d", 0.75, 0.75, 0.75], ["Al", "4b", 0.5, 0.5, 0.5]], "relaxed_in": "r²SCAN", "before_relaxation": {"source": "a calculated one from the Alexandria database", "space_group": "F-43m", "cell": {"a": 6.159}, "sites": [["Ta", "4a", 0, 0, 0], ["Ni", "4c", 0.25, 0.25, 0.25], ["Ir", "4d", 0.75, 0.75, 0.75], ["Al", "4b", 0.5, 0.5, 0.5]]}}, "run_times": {"relaxation_and_ground_state": ["The learned potential PET-OMat, first guess at the structure, which DFT may not use (4 atoms): 13 s on 4 vCPUs (AMD EPYC).", "r²SCAN single point, 4 runs (4 atoms): from 7 s (9×9×9 k-mesh, light settings) to 16 s (9×9×9 k-mesh, spin-polarised, light settings) on 4 vCPUs (Intel Xeon), summing to 43 s.", "r²SCAN single point (16 atoms, 256 k-points, spin-polarised, light settings): 20 s on 16 vCPUs (Intel Xeon).", "r²SCAN relaxation, 2 runs (4 atoms): 19 s (9×9×9 k-mesh, spin-polarised, 4 steps) and 21 s (15×15×15 k-mesh, 5 steps) on 4 vCPUs (Intel Xeon).", "r²SCAN relaxation (4 atoms, 15×15×15 k-mesh, spin-polarised, 4 steps): 14 s on 16 vCPUs (Intel Xeon).", "r²SCAN single point, 2 runs (8 atoms, 512 k-points, spin-polarised, light settings): 78 s to 5.0 min each on 4 vCPUs (Intel Xeon).", "r²SCAN single point (16 atoms, 256 k-points, spin-polarised, light settings): 1.7 min on 16 vCPUs (AMD EPYC).", "r²SCAN single point with band energies (4 atoms, 15×15×15 k-mesh, bands at 132 k-points, spin-polarised): 34 s on 4 vCPUs (Intel Xeon).", "r²SCAN single point with density of states (4 atoms, 13×13×13 k-mesh, spin-polarised): 36 s on 4 vCPUs (Intel Xeon).", "r²SCAN+SOC single point with density of states (4 atoms, 13×13×13 k-mesh): 39 s on 16 vCPUs (Intel Xeon).", "Together these used 83 vCPU-minutes."]}}